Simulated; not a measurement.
{"formula": "CoSbS", "space_group": "Pca2_1", "property": "spin–orbit splittings at the band edges", "method": {"name": "r²SCAN with spin–orbit coupling", "program": "dft", "known_error": "In our tests on 11 semiconductors with no atom heavier than tellurium, r²SCAN's split-off energies were typically 5% under the measured ones (in Carrier and Wei, arXiv:cond-mat/0403409), while its gaps are usually too narrow, and its spin splittings have had only one test against measurement (Sakano et al., arXiv:1205.3005)."}, "notes": ["The bands, and so the gap, were made self-consistent with spin–orbit coupling, with no atom moved.", "Coordinates of k are in the reciprocal axes of the conventional cell."], "caution": "The crystal's structure or ground state is in some doubt; see the notes after the results.", "values": {"r²SCAN_gap_without_the_coupling_eV": 0.74, "r²SCAN_gap_with_the_coupling_eV": 0.7, "valence_top_at": "near k = (0, 0.25, 0)", "conduction_bottom_at": "near k = (0.02, 0.06, 0)", "valence_spin_splitting_meV": 100, "conduction_spin_splitting_meV": 6}, "measured": ["Measured on CoSbS (Pbca): band gap 0.69 eV (polycrystal, Arrhenius slope of the intrinsic resistivity above 700 K).", "Measured on CoSbS (Pbca): band gap 0.62 eV (single crystal, 10 K, absorption edge in optical conductivity)."], "structure": {"cell": {"a": 5.845, "b": 5.831, "c": 5.847}, "sites": [["Co", "4a", 0.0148, 0.2261, 0], ["Sb", "4a", 0.1222, 0.6323, 0.1186], ["S", "4a", 0.1236, 0.1214, 0.3722]], "relaxed_in": "r²SCAN", "starting_structure": "a calculated one from the Alexandria database"}, "ground_state": {"method": "r²SCAN", "program": "dft", "energy_above_hull_meV_per_atom": 29, "magnetic_order": "none"}, "notes_on_the_results": {"notes": ["Without the coupling, neither edge is a threefold level that lies clear of the other bands, so no split-off energy is given.", "Spins at the valence edge: the band's two branches lie 100 meV apart, with their spins along [1 0 0]. The edge is a valley away from the k-points at which time reversal makes them meet, so it has no linear coefficient.", "Spins at the conduction edge: the band's two branches lie 6.4 meV apart. The edge lies 0.071 Å⁻¹ from Γ, where time reversal makes them meet, and 9.1 meV lower than the band there. That is more than the splitting, so the edge has been moved by something else, and no linear coefficient describes it. Close to Γ the band's branches part by 2αk, with α of 0.10 eV Å along [0 1 0], under 0.05 along [1 0 0], and next to nothing at right angles to both, which doesn't count as the edge's.", "The remaining notes are on the crystal's structure and ground state.", "The crystal lies 29 meV per atom above another structure of this formula, a measured one (COD 9004094) in space group Pbca.", "Without spin–orbit coupling, a narrow gap in r²SCAN of a compound of Sb, Te, Hg or Tl can be too wide as well as too narrow."]}, "run_times": {"this_property": ["r²SCAN+SOC single point with band energies (12 atoms, 96 k-points, with a search for the band edges over many further k-points): 93 s on 16 vCPUs (Intel Xeon)."]}}